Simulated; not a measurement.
{"formula": "KCu3F8", "space_group": "C2/m", "property": "effective masses", "method": {"name": "r²SCAN without spin–orbit coupling or phonons, as the bare bands' conductivity masses, averaged over each edge's carriers at 300 K", "program": "The DFT code and BoltzTraP2 26.3.1", "known_error": "We have no test on magnets or on bands as narrow as its holes', whose masses depend strongly on the functional, and whose real carriers often hop as small polarons."}, "notes": ["A carrier's mass is the harmonic mean over directions.", "The distance to the next band is the least at one k-point, among the states within 0.1 eV of the edge.", "The moments are held in their order, which a real crystal may have lost at 300 K. Another order, even of nearly the same energy, can halve or double a heavy mass.", "Values are capped at 50 mₑ. A heavier mass is only rough, and the interpolation's noise can make it far too light.", "The remaining notes are on the crystal's structure and ground state.", "r²SCAN can choose the wrong magnetic order, or give one to a crystal that really has none."], "caution": "Some of these results are doubtful; see the notes after them.", "structure": {"cell": {"a": 8.902, "b": 6.819, "c": 4.965, "beta": 95.61}, "sites": [["K", "2a", 0, 0, 0], ["Cu", "2b", 0, 0.5, 0], ["Cu", "4f", 0.25, 0.25, 0.5], ["F", "4i", 0.1632, 0, 0.5783], ["F", "4i", 0.3245, 0, 0.1791], ["F", "8j", 0.0837, 0.3062, 0.2507]], "relaxed_in": "r²SCAN", "starting_structure": "a calculated one from the Alexandria database"}, "values": {"electron_mass_mₑ": 2.1, "electron_masses_by_direction_mₑ": {"at 21° from [101]": 0.8, "along b": 6.6, "at 11° from [10−1]": "over 50"}, "electron_density_of_states_mass_mₑ": 6.1, "effective_density_of_conduction_states_at_300_K_per_cm3": 3.8e+20, "distance_to_the_next_conduction_band_of_its_spin_eV": 0.52, "hole_mass_mₑ": 8.1, "hole_masses_by_direction_mₑ": {"along b": 4.2, "at 21° from [10−1]": 10, "at 11° from [101]": 29}, "hole_density_of_states_mass_mₑ": 7.5, "effective_density_of_valence_states_at_300_K_per_cm3": 5.1e+20, "distance_to_the_next_valence_band_of_its_spin_eV": 0.18}, "ground_state": {"method": "r²SCAN", "program": "dft", "energy_above_hull_meV_per_atom": 27, "magnetic_order": "antiferromagnetic"}, "notes_on_the_results": {"notes": ["Electrons: 0.80 mₑ at 21° from [101], 6.60 along b and 14000 at 11° from [10−1], with a harmonic mean of 2.14. Their density-of-states mass, with all bands and valleys, is 6.08 mₑ. At the edge's own wavevector, the next band of its spin lies 0.70 eV higher. Among the states within 0.1 eV of the edge, that vertical distance falls to about 0.52 eV.", "The gap of these bands, 0.44 eV, is well under HSE06's, 2.66, but HSE06 can overstate the gaps of such compounds, so either may be the nearer.", "The real crystal may be a metal, without these band edges.", "The magnetic cell is twice as large as the crystal's primitive cell. That folds the bands, so the next band can be the same one, brought from another wavevector.", "The remaining notes are on the crystal's structure and ground state.", "Without a U, the gap in r²SCAN of a compound with moments on an open d shell can be several times too narrow."]}, "run_times": {"this_property": ["r²SCAN single point with band energies, 6 runs (24 atoms, 144 k-points, spin-polarised): from 21 s (bands at 55 k-points) to 1.9 min (bands at 320 k-points) on 16 vCPUs, summing to 8.2 min.", "BoltzTraP2, band interpolation and Boltzmann transport (24 atoms, 8 bands, 572 irreducible k-points): 10 s on 4 vCPUs (AMD EPYC).", "Together these used 2.2 vCPU-hours."]}}